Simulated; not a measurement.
{"formula": "PdSe2O5", "space_group": "C2/c", "property": "point defect", "of": {"defect": "interstitial Pd"}, "method": {"name": "r²SCAN+rVV10 supercell at one k-point, searched from several starting structures in PBEsol, relaxed in VASP, given its energies by single points in our DFT code, corrected for its size, and set against HSE06's band edges", "program": "VASP 6.6.1 for the supercells' structures, with our DFT code for their energies, our DFT code for the band edges and the permittivity, our DFT code for the search for higher spins, and pydefect 0.10.1 for the correction", "known_error": "This sort of defect wasn't checked systematically, but donors' levels deeper than 0.1 eV were 0.4 eV from measured ones on average, and anion vacancies' 0.6 eV; formation energies were 0.5 eV off for Schottky and Frenkel pairs, nearly all in halides, and a like calculation of neutral oxygen vacancies was 0.8 eV off. All those tests but the oxygen vacancies' had VASP's energies for the supercells, and not our DFT code's. For those energies the cells weren't relaxed again in our DFT code, which would usually change the energies only slightly. A capture's relaxation and emission peak are more sensitive to that."}, "notes": ["Charges from +4 to 0 were calculated, in a supercell of 80 atoms whose images lie 10.4 Å apart. There, at one mean-value k-point, away from Γ, VASP relaxed twelve defect structures with PBEsol, and then, with r²SCAN+rVV10, the best at each charge that the defect held. A relaxation stops, often at its first step in the second functional, once it is predicted to gain under 4 meV more in the first or 8 meV in the second, and that gain is counted. One that runs out of steps may have up to 50 meV left. The size correction (after Kumagai and Oba) uses a static permittivity of 5.7 to 8.3 by axis.", "The remaining notes are on the crystal's structure and ground state.", "In our tests on compounds of Rh, Ir, Pd, Pt or Au with oxygen or a halogen, the gap in r²SCAN+rVV10 was typically 30 to 50% narrower than HSE06's, which may itself be too wide."], "caution": "Some of these results are doubtful; see the notes after them.", "values": {"host_band_gap_eV": 2.85, "stable_charges": null, "transition_levels": [{"charges": "+1/0", "above_valence_band_eV": 1.33, "below_conduction_band_eV": 1.52}], "formation_energy_with_fermi_level_at_valence_band_top_eV": {"+1": 1.15, "0": 2.48}, "formation_energy_with_fermi_level_in_mid_gap_eV": 2.48, "growth_for_these_energies": {"chemical_potentials_from_elements_at_0_K_eV": {"Pd": -0.38}, "in_equilibrium_with": ["solid SeO₂ from the Materials Project", "solid PdSe from the Materials Project"]}, "unpaired_electrons": {"+1": 1, "0": 0}, "capture_of_a_carrier": {"charge_before": 1, "captures": "electron", "zero_phonon_line_eV": 1.52, "relaxation_energy_eV": 0.52, "mean_phonon_energy_meV": 37, "huang_rhys_factor": null, "classical_barrier_to_nonradiative_capture_eV": null, "emission_peak_if_radiative_eV": 1.0, "emission_width_at_300_K_eV": 0.42}}, "structure": {"cell": {"a": 12.172, "b": 5.598, "c": 7.065, "beta": 107.59}, "sites": [["Pd", "4a", 0, 0, 0], ["Se", "8f", 0.1397, 0.4115, 0.3208], ["O", "4e", 0, 0.5509, 0.25], ["O", "8f", 0.1296, 0.2299, 0.1266], ["O", "8f", 0.1292, 0.2314, 0.5076]], "relaxed_in": "r²SCAN+rVV10", "starting_structure": "a measured one from the Crystallography Open Database"}, "ground_state": {"method": "r²SCAN+rVV10", "program": "our DFT code", "energy_above_hull_meV_per_atom": 0, "magnetic_order": "none"}, "notes_on_the_results": {"notes": ["Aligned by the mean electrostatic potential, HSE06's valence-band top lies 0.97 eV below r²SCAN+rVV10's, and its conduction-band bottom 0.70 eV above r²SCAN+rVV10's, whose gap is 1.19 eV with the supercell's settings. Unless it is said below, a deep level stays put while those edges move, so its depth changes by that edge's shift.", "The formation energies and levels are from single points in our DFT code with r²SCAN+rVV10, at the same k-point, on the structures that VASP relaxed: the perfect cell's and the defect's at charges of +2, +1 and 0. The elements' energies are our DFT code's too, as the chemical potentials are. The structures, the spins, the orbitals that decide which states count and the relaxation that follows a capture are VASP's. So are r²SCAN's own gap and band edges above, and the energy by which the perfect crystal traps a carrier, which therefore compares only roughly with the energies here.", "At a charge of +1, with one unpaired electron and 74% of the atoms' spin on one Pd, it has 4 O at 2.22 to 2.59 Å and 1 Se at 2.53 Å. At a charge of 0, it has 5 O at 2.33 to 2.74 Å and 2 Se at 2.51 to 2.70 Å.", "At a charge of +2 it or the atoms near it can rearrange, but the best such structure that was found seems to miss being stable by 0.33 eV (which isn't settled) where it comes nearest: it has 4 O at 2.02 to 2.21 Å and 1 Se at 2.46 Å.", "By these energies the crystal can't form from O₂ at 1000 K and 1 bar (−1.10 eV for O), so the growth that needs the least of that gas is taken, whether or not it is the best. From its element at 0 K, whatever else that would form, it costs 0.38 eV less.", "Where a closed shell's last filled and first empty orbitals lay close in energy and were at least partly localised, our DFT code relaxed it in r²SCAN+rVV10 both without spin and as a triplet. For the charge of +2, where they lay 0.32 eV apart, the triplet lies 0.40 eV higher than the closed shell once the spread carriers have moved with the band edges (0.56 eV lower before). So the spin at +2 is unsure in r²SCAN+rVV10. For the charge of 0, where they lay 0.78 eV apart, the triplet lies 0.33 eV higher than the closed shell. No state with opposed spins and no net moment was sought.", "For the charge of +2 the higher spin is passed over only for how its spread carriers are counted. With the true, wider gap the defect might hold them otherwise than in r²SCAN+rVV10, and that spin might then be the lower. So the energy at a charge of +2 turns on that, and isn't settled. That leaves the list of stable charges unsettled.", "At a charge of +1 the defect can capture an electron from the conduction-band bottom, which frees 1.52 eV. The atoms then move, by 6.5 amu^½ Å in mass-weighted distance, and give 0.52 eV to phonons, so the emission peaks at 1.00 eV. Of that relaxation, 0.13 eV is the correction for the cell's size, mostly for the ions' polarisation beyond it. The motion and its forces are only those within the cell. By the forces that set off that motion, the phonons' mean energy is 37 meV. That makes the band 0.33 eV wide at half its height in the cold, and 0.42 eV at 300 K. The classical barrier to capture and the Huang–Rhys factor are too sensitive to the small forces that were left on the initial structure to be given. Any error in HSE06's gap passes into these energies. Stiff modes rule the phonons' mean energy, and far softer ones the atoms' motion, so a Huang–Rhys factor made from that energy couldn't be trusted. This isn't the light of a transition within Pd's own d or f shells, which wasn't calculated. The electron is taken from its band's edge, though by this method it first traps itself in this crystal, by perhaps 0.21 eV, which would lower the zero-phonon line by as much. In our tests in GaN, this method's emission peaks were 0.15 to 0.9 eV too low.", "Where Pd has a partly filled d or f shell, its levels are less sure, since r²SCAN misplaces such a shell. No run was made at a negative charge, since the search stops where PBEsol shows no level of the defect's own for more electrons, so such a state isn't ruled out.", "This method gives each carrier all of its band edge's move from r²SCAN to HSE06, or none of it, though a carrier may really take a part. Carriers that several atoms near the defect share are given none, which may leave the calculated state too low at a charge of +2. So the energy at a charge of +2 turns on that, and isn't settled.", "These numbers aren't settled, and are only for information. The charges that came out stable are +1 and 0. With the Fermi level at the valence-band top, the formation energy came out at 1.48 eV at a charge of +2.", "Each charge's spin was chosen at a k-point that splits degenerate levels, and in PBEsol unless another came close there or a triplet was run as above, so a higher one may be the true one. Only its likeliest places were calculated, so a lower one may have been missed. Only the nearest neighbours are listed, so longer bonds may be left out. In such a compound of Pd, HSE06's gap may be too wide as well as too narrow, and the levels' depths err with it. The edges' error also passes into the formation energies of charged states, and of those with a shallow or localised carrier."]}, "run_times": {"this_property": ["Our DFT code, r²SCAN single point, 2 runs (16 atoms): 14 s (48 k-points) and 14 s (200 k-points) on 4 vCPUs.", "Our DFT code, r²SCAN single point with band energies (16 atoms, 48 k-points, bands at 88 k-points): 10 s on 16 vCPUs (AMD EPYC).", "Our DFT code, r²SCAN single point with band energies, 2 runs (16 atoms): 13 s (48 k-points, bands at 26 k-points) and 14 s (108 k-points, bands at 4 k-points) on 4 vCPUs.", "Our DFT code, HSE06 single point with band energies (16 atoms, 75 k-points, bands at 2 k-points): 1.8 min on 16 vCPUs (AMD EPYC).", "Our DFT code, r²SCAN DFPT Γ-point phonons, permittivity and Born charges with their ground state (16 atoms, 120 k-points, further k-points of its own for the field's response): 1.9 min on 16 vCPUs (AMD EPYC).", "pydefect, finite-size charge corrections, 14 runs: 2 to 3 s each on 4 vCPUs (AMD EPYC), summing to 33 s.", "Our DFT code, r²SCAN+rVV10 relaxation of a supercell's atoms, to compare its spins, 4 runs (81 atoms, 1 k-point): from 2.4 min (4 steps) to 22 min (spin-polarised, 9 steps) on 4 vCPUs (Intel Xeon), summing to 50 min.", "Our DFT code, r²SCAN+rVV10 single point, 4 runs (1 k-point): from 27 s (80 atoms) to 86 s (81 atoms, charged cell) on 4 vCPUs (Intel Xeon), summing to 3.1 min.", "Our DFT code, r²SCAN+rVV10 single point with band energies (16 atoms, 108 k-points, bands at 4 k-points): 15 s on 4 vCPUs (Intel Xeon).", "Its runs, timed or not, include those on the perfect crystal, and any on an element, but not those behind its hull of competing phases."]}}